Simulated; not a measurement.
{"formula": "Pb3GeO5", "space_group": "P2_1", "property": "point defect", "of": {"defect": "Tl on Pb's site", "site": ["Pb", "2a", 0.0058, 0, 0.019]}, "method": {"name": "DD-RSH-CAM supercell at one k-point, with the atoms held where r²SCAN left them after a search in PBEsol, and corrected for its size", "program": "VASP 6.6.1, with our DFT code for the band gap and the permittivities, and pydefect 0.10.1 for the correction", "known_error": "Four deep acceptors' levels were 0.4 to 1.2 eV deeper than measured."}, "notes": ["VASP then ran DD-RSH-CAM on four of the defect's structures and on the perfect cell, with the atoms held. Those are the states that were stable in r²SCAN or might become so, and the hybrid hasn't tested any other charge. The valence-band top is the perfect cell's highest level, moved by r²SCAN's step from its k-point to the true top, and the gap of 4.0 eV is DD-RSH-CAM's by our DFT code. These values leave out spin–orbit coupling, which narrows the ground state's gap by 0.17 eV. DD-RSH-CAM's share of exact exchange falls from 100% at short range to 20% at long range, which is the inverse of the crystal's electronic permittivity, and is half way between at 0.4 Å.", "Spin–orbit coupling is left out, and could move a level in the 6p shell of Tl by half an eV or more, though hardly one in its 6s shell.", "Only the nearest neighbours are listed, so longer bonds may be left out.", "In our tests on nine oxides of Zn, Cd or main-group metals, DD-RSH-CAM's gap was always wider than the measured one, by 0.7 eV on average. So this gap may be too wide, and levels may lie nearer one edge or both than is given.", "The remaining notes are on the crystal's structure and ground state.", "The gap in r²SCAN is typically 20 to 30% too narrow, by our tests.", "With spin–orbit coupling a gap in r²SCAN is usually too narrow, so it needn't be nearer the real one than the gap without."], "caution": "Some of these results are doubtful; see the notes after them.", "structure": {"cell": {"a": 5.314, "b": 10.552, "c": 5.543, "beta": 93.17}, "sites": [["Pb", "2a", 0.0058, 0, 0.019], ["Pb", "2a", 0.0146, 0.7332, 0.4953], ["Pb", "2a", 0.476, 0.2487, 0.0526], ["Ge", "2a", 0.4758, 0.0082, 0.5536], ["O", "2a", 0.1248, 0.6936, 0.8933], ["O", "2a", 0.2, 0.5434, 0.4029], ["O", "2a", 0.3332, 0.0691, 0.8109], ["O", "2a", 0.3296, 0.0904, 0.3058], ["O", "2a", 0.4265, 0.8446, 0.5323]], "relaxed_in": "r²SCAN", "starting_structure": "a measured one from the Crystallography Open Database"}, "values": {"host_band_gap_eV": 3.96, "stable_charges": [1, 0, -1], "transition_levels": [{"charges": "+1/0", "above_valence_band_eV": 0.96, "below_conduction_band_eV": 3.0}, {"charges": "0/-1", "above_valence_band_eV": 1.3, "below_conduction_band_eV": 2.65}]}, "ground_state": {"method": "r²SCAN", "program": "our DFT code", "energy_above_hull_meV_per_atom": 0, "magnetic_order": "none"}, "notes_on_the_results": {"notes": ["Charges from +1 to −1 were calculated, in a supercell of 72 atoms whose images lie 11.1 Å apart. There, at one mean-value k-point, away from Γ, VASP relaxed ten defect structures with PBEsol, and then, with r²SCAN, the best at each charge that the defect held. A relaxation stops, often at its first step in the second functional, once it is predicted to gain under 4 meV more in the first or 8 meV in the second, and that gain is counted. One that runs out of steps may have up to 50 meV left. The size correction (after Kumagai and Oba) uses a static permittivity of 12 to 28 by axis. Of three sites it is on the one that is lowest at a charge of −1, by 0.03 and 0.05 eV in PBEsol. Its other charges were started only there, and on another site its levels may differ.", "As the Fermi level rises through the gap, the defect's charge goes from +1 to 0, then −1. (+1/0) lies 0.96 eV above the valence-band top and 3.00 eV below the conduction-band bottom. (0/−1) lies 1.30 eV above the valence-band top and 2.65 eV below the conduction-band bottom.", "Counting from the valence-band top, the study from r²SCAN's energies, in HSE06's gap of 3.3 eV, has (+1/0) unsettled at 0.49 eV; (0/−1) at 0.96 eV. That puts (0/−1) 2.34 eV below HSE06's conduction-band bottom. That study's energy at a charge of 0 isn't plain r²SCAN's, whose self-interaction tends to spread a carrier. The trapped hole's energy is taken from its orbital, as calculated in the same structure without that carrier.", "At a charge of −1, it has 4 O at 2.45 to 2.91 Å, where Pb had 4 O at 2.22 to 2.57 Å. At a charge of 0, with one unpaired electron and 60% of the atoms' spin on one Tl and one O, it has 4 O at 2.23 to 2.56 Å, where Pb had 4 O at 2.22 to 2.57 Å. At a charge of +1, it has 4 O at 2.14 to 2.57 Å, where Pb had 4 O at 2.22 to 2.57 Å, and lies 0.3 Å off the site.", "At a charge of +1, DD-RSH-CAM leaves a force of 0.9 eV/Å, net of any in the perfect cell, on an atom, so that state might gain up to some tenths of an eV by relaxing. With self-interaction taken out, the study in r²SCAN traps a hole 0.96 eV from the valence-band top, at a charge of 0. Methods can differ by half an eV or more on such a carrier, even on one structure.", "The remaining notes are on the crystal's structure and ground state.", "Learned potentials relaxed some other structures of this formula and put them higher, and DFT didn't calculate them, so one may still be lower."]}, "run_times": {"this_property": ["Our DFT code, r²SCAN DFPT permittivity and Born charges with their ground state (18 atoms, 48 k-points, further k-points of its own for the field's response): 50 s on 4 vCPUs (AMD EPYC 9R45).", "Our DFT code, RPA@r²SCAN dielectric matrix at one q-point with its ground state (18 atoms, 3 k-points, 1,295 empty bands, 150 eV screening cutoff): 83 s on 16 vCPUs (Intel Xeon).", "Our DFT code, DD-RSH-CAM single point (18 atoms, 45 k-points): 2.9 min on 16 vCPUs (AMD EPYC).", "Our DFT code, DD-RSH-CAM's screened stand-in single point with band energies (18 atoms, 45 k-points, bands at 2 k-points): 7.0 min on 16 vCPUs (Intel Xeon).", "Our DFT code, r²SCAN single point (18 atoms, 36 k-points): 20 s on 4 vCPUs (Intel Xeon 6975P-C).", "Our DFT code, HSE06 single point with band energies (18 atoms, 45 k-points, bands at 2 k-points): 2.7 min on 16 vCPUs (AMD EPYC).", "Our DFT code, r²SCAN single point with band energies (18 atoms, 64 k-points, bands at 4 k-points): 16 s on 4 vCPUs (AMD EPYC).", "Our DFT code, r²SCAN DFPT Γ-point phonons, permittivity and Born charges with their ground state (18 atoms, 48 k-points, further k-points of its own for the field's response): 83 s on 16 vCPUs (AMD EPYC).", "pydefect, finite-size charge corrections, 18 runs: 2 to 5 s each on 4 vCPUs (AMD EPYC), summing to 55 s.", "Its runs, timed or not, include those on the perfect crystal, and the semilocal search for the defect's structures."]}}